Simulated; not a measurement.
{"formula": "LiC3O3N3H3Cl", "space_group": "R3m", "property": "effective masses", "method": {"name": "r²SCAN+rVV10 without spin–orbit coupling or phonons, as the bare bands' conductivity masses, averaged over each edge's carriers at 300 K", "program": "The DFT code and BoltzTraP2 26.3.1"}, "notes": ["A carrier's mass is the harmonic mean over directions.", "The distance to the next band is the least at one k-point, among the states within 0.1 eV of the edge.", "Coordinates of k are in the reciprocal axes of the conventional cell.", "The remaining notes are on the crystal's structure and ground state.", "The gap in r²SCAN+rVV10 is typically 20 to 30% too narrow, by our tests."], "caution": "Some of these results are doubtful; see the notes after them.", "values": {"electron_mass_mₑ": 3.8, "electron_masses_by_direction_mₑ": {"in the ab plane": 3.3, "along c": 5.6}, "electron_density_of_states_mass_mₑ": 7.7, "effective_density_of_conduction_states_at_300_K_per_cm3": 5.4e+20, "conduction_bottom_at": "zone-boundary point k = (0.5, 0, 0.5)", "distance_to_the_next_conduction_band_eV": 0.1, "hole_mass_mₑ": 6.2, "hole_masses_by_direction_mₑ": {"in the ab plane": 4.4, "along c": 34}, "hole_density_of_states_mass_mₑ": 7.5, "effective_density_of_valence_states_at_300_K_per_cm3": 5.2e+20, "valence_top_at": "zone-boundary point k = (0, 1, 0.5)", "distance_to_the_next_valence_band_eV": 0.06}, "structure": {"cell": {"a": 7.701, "c": 9.199}, "sites": [["Li", "3a", 0, 0, 0], ["C", "9b", 0.105, 0.895, 0.6066], ["O", "9b", 0.1966, 0.8034, 0.606], ["N", "9b", 0.2333, 0.7667, 0.2733], ["H", "9b", 0.1559, 0.8441, 0.2709], ["Cl", "3a", 0, 0, 0.2577]], "relaxed_in": "r²SCAN+rVV10", "starting_structure": "a measured one from the Crystallography Open Database"}, "ground_state": {"method": "r²SCAN+rVV10", "program": "dft", "energy_above_hull_meV_per_atom": 0, "magnetic_order": "none"}, "notes_on_the_results": {"notes": ["HSE06 puts the conduction bottom near k = (0.43, 0.13, 0.5), so the electrons' masses may differ from these.", "HSE06 puts the valence top near k = (0.43, 0.13, 0.5), so the holes' masses may differ from these."], "on_the_method": {"known_error": "We have no test on bands as narrow as its electrons' and holes', whose masses depend strongly on the functional, and whose real carriers often hop as small polarons."}}, "run_times": {"this_property": ["r²SCAN+rVV10 single point with band energies (14 atoms, 54 k-points, bands at 58 k-points): 13 s on 4 vCPUs (AMD EPYC).", "r²SCAN+rVV10 single point with band energies, 3 runs (14 atoms, 54 k-points): from 14 s (bands at 286 k-points) to 15 s (bands at 320 k-points) on 16 vCPUs, summing to 44 s.", "BoltzTraP2, band interpolation and Boltzmann transport (14 atoms, 6 bands, 304 irreducible k-points): 5 s on 4 vCPUs (Intel Xeon).", "Together these used 13 vCPU-minutes."]}}